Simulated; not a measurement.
{"formula": "CaPb(CO3)2", "space_group": "R-3", "property": "electric field gradients and quadrupole couplings", "method": {"name": "r²SCAN", "program": "dft", "known_error": "In our tests on 74 crystals, 83 quadrupole couplings of various elements lay typically 10% from the measured ones, and within 25% four times in five, though small ones can be far off."}, "notes": ["The gradients are for atoms at rest. Vzz is the tensor's principal value of largest size. A coupling is the size of eQVzz/h, for the isotope's tabulated quadrupole moment Q (Stone, IAEA, INDC(NDS)-0833, 2021).", "Spin–orbit coupling is left out, which can move the gradients at and beside Pb. In our tests it moved some heavy elements' by next to nothing, and Bi's in Bi₂Se₃ by over half.", "We haven't compared a gradient at Pb with measurement, so the known error doesn't cover it.", "The remaining notes are on the crystal's structure and ground state.", "The gap in r²SCAN is typically 20 to 30% too narrow, by our tests.", "With spin–orbit coupling a gap in r²SCAN is usually too narrow, so it needn't be nearer the real one than the gap without."], "caution": "Some of these results are doubtful; see the notes after them.", "structure": {"cell": {"a": 5.15, "c": 17.542}, "sites": [["Ca", "3a", 0, 0, 0], ["Pb", "3b", 0, 0, 0.5], ["C", "6c", 0, 0, 0.2531], ["O", "18f", 0.0371, 0.2663, 0.7473]], "relaxed_in": "r²SCAN", "starting_structure": "a calculated one, made by putting other elements into a structure from the Materials Project or the Crystallography Open Database and relaxing it with the learned potential PET-OMat"}, "values": {"sites": {"Ca": {"Vzz_1e21_V_per_m2": -1.17, "asymmetry": 0.0, "isotope": "43Ca", "quadrupole_coupling_size_MHz": 1.16, "highest_NQR_line_MHz": 0.248}, "Pb": {"Vzz_1e21_V_per_m2": -4.34, "asymmetry": 0.0}, "C": {"Vzz_1e21_V_per_m2": 3.01, "asymmetry": 0.0}, "O": {"Vzz_1e21_V_per_m2": 11.9, "asymmetry": 0.94, "Vzz_axis": "at right angles to c (towards a neighbouring C)", "isotope": "17O", "quadrupole_coupling_size_MHz": 7.34, "highest_NQR_line_MHz": 1.96}}}, "ground_state": {"method": "r²SCAN", "program": "dft", "energy_above_hull_meV_per_atom": 10, "magnetic_order": "none"}, "notes_on_the_results": {"notes": ["By Löwdin's projections, O's p orbital along the axis of Vzz holds 1.43 electrons, and the two across it 1.73 each on average. These counts move charge from anions to cations, so they compare only between sites with like neighbours, and to about 0.03 electron. In our tests such counts followed large changes of a gradient, but not always those of about 10%.", "Where the asymmetry is near 1, Vzz's sign and axis say little."]}, "run_times": {"this_property": ["r²SCAN single point with electric field gradients (10 atoms, 320 k-points): 19 s on 4 vCPUs (Intel Xeon).", "r²SCAN single point (10 atoms, 320 k-points): 11 s on 4 vCPUs (Intel Xeon).", "Together these used 2.0 vCPU-minutes."]}}